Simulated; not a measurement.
{"material": "amorphous SiO₂/largely crystalline HfO₂ with an oxide layer of 75% Lu and 25% Ho", "family": "dipole layers between amorphous silica and largely crystalline hafnia", "design": {"dopant": "Ho", "codopant": "Lu", "share": 75}, "added_cations_1e14_per_cm2": {"Ho": 1.81, "Lu": 5.44}, "method": "Learned potentials made this structure. NEP89 quenched the two films, and PET-MAD relaxed them, and then, with every mass set to 25 u, melted the middle of the stack at 5000 K, held it at 3200 K for 4.5 ps, cooled it to 1400 K in 9 ps and then to 100 K, and relaxed it. r²SCAN in our DFT code at 500 eV (PAW, Γ point, dipole correction) then relaxed it for up to 12 steps, towards 0.12 eV/Å. Atoms tagged 0 stayed where the potentials put them, and those tagged 2 moved as one body. The undoped stacks' and crystalline oxides' values were calculated beforehand in our DFT code, with the same PAW files. A threshold shift is the vacuum step of a blank, which is the same stack with a layer of HfO₂, less this stack's. The learned potential is poor for open 4f shells, so it melted Y in place of Ho, and only the DFT relaxation tells the two apart. There Ho is trivalent, with its 4f electrons held in the core, so their levels are left out of the gap.", "check_against_measurements": "This method missed its check: for six elements, differences between mean shifts were 0.32 V off, where 0.25 was allowed and predicting no change gives 0.44. That supports a large change's direction, and not its size. The other quantities are unchecked. No measured shift was compared for Ho. No measured shift was compared for Lu.", "limits": "There is no silicon channel, gate metal or fixed charge, and the layer was put at the interface by hand. The potentials have no explicit long-range electrostatics. PET-MAD's energies favour large dipoles more than r²SCAN's do, so it probably exaggerates differences between layers. The slab's free faces can set its gap. The melt's height is fixed by an assumed volume for each oxide, which the added thickness mostly repeats.", "note": "This is one small glass. Its step scatters from glass to glass by 0.6 to 1.2 V, depending on the layer, so only the mean of many is a prediction. A state's shares are as our DFT code divides it among the atoms, and another division would give other shares.", "caution": "Some of these results are doubtful; see the notes after them.", "zero_of_the_shifts": "The blank only adds HfO₂ to HfO₂, which should shift nothing, yet its vacuum step lies 0.26 ± 0.05 V from that of the stack with no layer, for an unknown cause. So the zero of these shifts is unsure by about that much, and those from the blank were mostly more negative than the measured ones. This layer's mean shift is negative from the blank and positive from the stack with no layer, so the calculation doesn't show which way it moves a threshold.", "threshold_shift_of_all_cells_V": {"mean": -0.136, "standard_error": 0.077, "cells": 128, "mean_from_the_stack_with_no_layer": 0.129}, "r2SCAN": {"vacuum_step_hafnia_less_silica_eV": -1.892, "slab_gap_eV": 3.596, "highest_filled_state_shares": {"O": 0.93, "Si": 0.03, "Hf": 0.0, "Lu": 0.04, "Ho": 0.0}, "lowest_empty_state_shares": {"O": 0.43, "Si": 0.0, "Hf": 0.57, "Lu": 0.0, "Ho": 0.0}, "threshold_shift_V": 0.885, "largest_force_left_eV_per_angstrom": 0.071, "dopants": {"Ho": {"effective_coordination_number": 5.92, "oxygen_bond_angstrom": 2.307, "share_of_its_oxygens_on_Si": 0.64, "share_of_its_oxygens_on_Hf": 0.36}, "Lu": {"effective_coordination_number": 5.03, "oxygen_bond_angstrom": 2.209, "share_of_its_oxygens_on_Si": 0.54, "share_of_its_oxygens_on_Hf": 0.61}}, "Si_O_Si_bridges": 39, "oxygens_on_one_Si": 18, "O_O_bonds": 0}, "structure_from_the_learned_potentials": {"cell_angstrom": [10.5, 10.5, 29.0], "elements": "O Si O Si O O O O O O Si O Si O O O O Si O Si O O O Si O O Si O O O O Si Si Si O O Si O Si O O O O O O O Si Si Si O Si O Si Si O Si O O O O Si O Si Si O O O O O O Si O O Hf O O Hf Hf Hf Hf O Hf O O Hf O Hf Hf Hf Hf O Hf O O O Hf O O Hf Hf O O O O O O O O O O O Hf Hf O O O O O Hf O Hf Hf O Hf Hf O O O Hf O O O O O O O Hf O O O O O O O O Lu O Lu O Lu O Lu O Lu Lu O Ho Ho O O O O O O", "tags": "01110011101001001010010001100110000011100011000111010000011110111111101121121222211212222111122112211222212212121121222121121112222112111112121111111111111111111111", "positions_angstrom": [[3.092, 1.121, 7.616], [1.378, 8.971, 10.574], [2.821, 5.664, 10.202], [6.618, 9.878, 10.997], [2.183, 6.984, 5.825], [3.866, 6.94, 7.866], [1.452, 2.202, 9.53], [0.327, 7.747, 10.294], [8.663, 9.995, 17.521], [9.058, 6.115, 8.534], [3.906, 9.314, 12.143], [5.565, 9.463, 7.458], [1.804, 0.98, 8.582], [0.784, 9.543, 14.483], [3.583, 2.873, 5.802], [0.832, 9.074, 6.463], [7.914, 2.643, 13.262], [8.568, 6.41, 7.024], [1.799, 9.999, 9.384], [7.041, 9.083, 8.019], [3.903, 4.361, 8.099], [2.602, 7.024, 17.463], [1.005, 6.893, 8.136], [4.42, 4.039, 6.585], [9.868, 6.897, 6.134], [7.135, 8.788, 12.072], [5.62, 4.569, 11.176], [9.535, 0.22, 5.455], [8.294, 2.97, 8.085], [2.917, 10.447, 12.917], [2.82, 8.481, 11.262], [8.001, 0.454, 5.988], [0.483, 0.132, 6.19], [3.167, 1.306, 6.011], [6.786, 10.088, 5.25], [8.024, 4.979, 6.401], [3.57, 0.29, 16.348], [8.235, 1.349, 15.81], [7.355, 5.569, 13.569], [7.524, 7.674, 7.266], [7.779, 2.079, 5.809], [0.487, 0.898, 7.637], [6.99, 9.137, 9.612], [9.193, 2.66, 11.133], [7.997, 10.326, 7.517], [5.934, 3.531, 6.792], [3.774, 6.914, 6.221], [7.687, 2.327, 11.694], [2.74, 4.906, 11.667], [0.198, 5.016, 10.04], [7.532, 3.424, 6.733], [7.095, 7.145, 14.128], [3.947, 5.738, 8.972], [5.308, 9.598, 5.861], [4.627, 8.132, 5.509], [0.841, 7.464, 6.613], [4.285, 0.281, 5.443], [5.335, 5.553, 9.892], [7.295, 0.815, 11.225], [0.628, 9.793, 11.772], [1.198, 10.344, 13.162], [4.343, 5.45, 5.757], [0.004, 6.424, 9.331], [6.476, 8.574, 13.529], [6.25, 5.426, 12.402], [2.84, 5.997, 12.907], [4.148, 3.996, 11.707], [1.661, 3.824, 12.265], [9.503, 7.684, 15.942], [1.712, 0.873, 5.378], [2.867, 5.582, 14.487], [6.577, 3.296, 10.949], [3.699, 3.247, 21.743], [6.226, 6.511, 19.301], [2.451, 5.08, 20.123], [8.899, 8.494, 23.698], [1.415, 0.035, 18.994], [10.196, 3.242, 23.326], [2.285, 8.495, 22.225], [4.948, 3.243, 23.327], [6.42, 10.243, 21.936], [9.783, 2.546, 19.459], [4.826, 8.508, 13.234], [8.948, 6.742, 21.74], [8.148, 10.124, 19.373], [8.899, 1.496, 23.698], [10.196, 6.742, 23.326], [10.197, 10.242, 23.327], [7.533, 1.493, 22.222], [2.481, 6.994, 19.392], [7.767, 1.622, 20.11], [6.611, 3.163, 19.151], [0.793, 1.407, 13.403], [8.948, 10.242, 21.74], [3.65, 8.496, 23.701], [8.118, 3.338, 16.021], [8.872, 5.273, 13.211], [3.65, 5.0, 23.702], [2.284, 4.996, 22.226], [4.509, 7.666, 16.801], [8.451, 2.924, 18.107], [0.84, 4.993, 23.748], [3.65, 1.496, 23.7], [8.9, 4.994, 23.698], [1.171, 6.745, 21.937], [6.417, 8.332, 16.576], [8.95, 3.243, 21.739], [6.093, 8.492, 23.746], [2.331, 1.614, 20.08], [6.421, 3.242, 21.937], [3.454, 9.18, 15.976], [4.947, 10.242, 23.327], [6.924, 10.376, 16.394], [4.619, 7.782, 18.992], [6.092, 1.493, 23.748], [6.282, 3.225, 17.145], [1.17, 3.243, 21.938], [1.171, 10.245, 21.938], [7.534, 4.993, 22.222], [7.6, 4.968, 20.093], [2.283, 1.494, 22.226], [9.452, 6.165, 19.65], [2.35, 8.944, 20.014], [7.533, 8.494, 22.223], [7.934, 6.726, 16.299], [10.391, 4.488, 19.188], [2.521, 1.237, 15.537], [3.699, 10.244, 21.742], [4.947, 6.742, 23.326], [6.42, 6.742, 21.935], [3.699, 6.746, 21.742], [7.435, 8.358, 20.144], [0.91, 9.775, 17.277], [0.842, 8.493, 23.75], [10.099, 0.519, 19.651], [4.091, 6.329, 15.307], [3.425, 3.362, 19.53], [5.158, 4.655, 19.472], [2.982, 3.838, 17.632], [0.842, 1.492, 23.75], [6.905, 9.765, 14.471], [6.092, 4.992, 23.748], [6.338, 10.394, 18.512], [0.528, 2.126, 17.863], [9.107, 5.031, 16.636], [10.031, 3.15, 9.298], [3.3, 0.293, 17.994], [1.042, 8.023, 16.034], [6.971, 4.854, 15.031], [10.0, 3.48, 13.033], [5.091, 0.769, 16.099], [4.582, 10.401, 19.641], [10.19, 3.091, 15.308], [4.687, 4.37, 16.43], [0.703, 4.21, 16.882], [0.489, 7.217, 19.143], [2.835, 2.264, 13.519], [10.464, 0.837, 15.959], [4.988, 10.08, 11.193], [5.007, 2.032, 19.573], [8.065, 6.768, 18.347], [3.394, 4.021, 14.665], [5.775, 6.025, 17.371], [1.476, 5.784, 15.295]]}, "structure_after_r2SCAN": {"cell_angstrom": [10.5, 10.5, 29.0], "elements": "O Si O Si O O O O O O Si O Si O O O O Si O Si O O O Si O O Si O O O O Si Si Si O O Si O Si O O O O O O O Si Si Si O Si O Si Si O Si O O O O Si O Si Si O O O O O O Si O O Hf O O Hf Hf Hf Hf O Hf O O Hf O Hf Hf Hf Hf O Hf O O O Hf O O Hf Hf O O O O O O O O O O O Hf Hf O O O O O Hf O Hf Hf O Hf Hf O O O Hf O O O O O O O Hf O O O O O O O O Lu O Lu O Lu O Lu O Lu Lu O Ho Ho O O O O O O", "tags": "01110011101001001010010001100110000011100011000111010000011110111111101121121222211212222111122112211222212212121121222121121112222112111112121111111111111111111111", "positions_angstrom": [[3.092, 1.121, 7.616], [1.341, 9.043, 10.542], [2.786, 5.767, 10.131], [6.592, 9.948, 10.941], [2.183, 6.984, 5.825], [3.866, 6.94, 7.866], [1.462, 2.201, 9.54], [0.303, 7.804, 10.287], [8.56, 10.26, 17.36], [9.058, 6.115, 8.534], [3.854, 9.521, 12.072], [5.565, 9.463, 7.458], [1.804, 0.98, 8.582], [0.768, 9.887, 14.315], [3.583, 2.873, 5.802], [0.832, 9.074, 6.463], [7.939, 2.737, 13.205], [8.568, 6.41, 7.024], [1.818, 9.991, 9.319], [7.041, 9.083, 8.019], [3.903, 4.361, 8.099], [2.558, 7.411, 17.274], [1.005, 6.893, 8.136], [4.42, 4.039, 6.585], [9.868, 6.897, 6.134], [7.059, 8.843, 12.023], [5.558, 4.653, 11.158], [9.535, 0.22, 5.455], [8.294, 2.97, 8.085], [2.872, 10.733, 12.726], [2.76, 8.607, 11.296], [8.001, 0.454, 5.988], [0.483, 0.132, 6.19], [3.167, 1.306, 6.011], [6.786, 10.088, 5.25], [8.024, 4.979, 6.401], [3.522, 0.673, 16.123], [8.256, 1.683, 15.694], [7.144, 5.731, 13.505], [7.524, 7.674, 7.266], [7.779, 2.079, 5.809], [0.487, 0.898, 7.637], [7.011, 9.162, 9.603], [9.115, 2.792, 11.032], [7.997, 10.326, 7.517], [5.934, 3.531, 6.792], [3.774, 6.914, 6.221], [7.656, 2.394, 11.658], [2.677, 5.092, 11.609], [0.181, 5.076, 10.09], [7.532, 3.424, 6.733], [6.933, 7.302, 14.132], [3.947, 5.738, 8.972], [5.308, 9.598, 5.861], [4.627, 8.132, 5.509], [0.841, 7.464, 6.613], [4.285, 0.281, 5.443], [5.33, 5.574, 9.836], [7.284, 0.876, 11.198], [0.559, 9.98, 11.632], [1.158, 10.635, 12.964], [4.343, 5.45, 5.757], [-0.008, 6.468, 9.337], [6.402, 8.766, 13.482], [6.148, 5.681, 12.249], [2.759, 6.252, 12.762], [4.067, 4.138, 11.71], [1.594, 4.04, 12.206], [9.539, 8.151, 15.768], [1.712, 0.873, 5.378], [2.771, 5.892, 14.35], [6.466, 3.342, 11.016], [3.623, 3.787, 21.514], [6.202, 6.984, 19.05], [2.376, 5.593, 19.906], [8.823, 9.034, 23.469], [1.352, 0.573, 18.74], [10.12, 3.782, 23.097], [2.209, 9.035, 21.996], [4.872, 3.783, 23.099], [6.344, 10.783, 21.707], [9.734, 3.018, 19.202], [4.751, 8.786, 13.235], [8.872, 7.282, 21.511], [8.076, 10.605, 19.157], [8.823, 2.035, 23.469], [10.12, 7.282, 23.097], [10.121, 10.782, 23.098], [7.457, 2.033, 21.993], [2.451, 7.502, 19.195], [7.728, 2.145, 19.893], [6.553, 3.623, 18.946], [0.749, 1.694, 13.214], [8.872, 10.782, 21.512], [3.574, 9.036, 23.472], [8.011, 3.67, 15.769], [8.676, 5.431, 13.234], [3.574, 5.539, 23.473], [2.208, 5.536, 21.997], [4.451, 8.013, 16.589], [8.422, 3.411, 17.864], [0.764, 5.533, 23.519], [3.574, 2.036, 23.472], [8.824, 5.534, 23.47], [1.095, 7.285, 21.708], [6.328, 8.758, 16.483], [8.874, 3.783, 21.511], [6.017, 9.032, 23.517], [2.234, 2.164, 19.85], [6.345, 3.782, 21.708], [3.373, 9.553, 15.823], [4.871, 10.782, 23.098], [6.882, 10.774, 16.207], [4.55, 8.199, 18.758], [6.016, 2.033, 23.52], [6.207, 3.508, 16.977], [1.094, 3.783, 21.71], [1.095, 10.785, 21.709], [7.458, 5.533, 21.994], [7.555, 5.479, 19.872], [2.207, 2.034, 21.998], [9.45, 6.64, 19.459], [2.288, 9.466, 19.785], [7.457, 9.033, 21.994], [7.967, 7.259, 16.156], [10.344, 4.967, 18.879], [2.449, 1.591, 15.318], [3.623, 10.784, 21.514], [4.871, 7.282, 23.097], [6.344, 7.282, 21.707], [3.623, 7.286, 21.513], [7.302, 8.879, 19.921], [0.855, 10.249, 17.061], [0.766, 9.033, 23.521], [10.022, 0.99, 19.403], [4.008, 6.655, 15.119], [3.374, 3.883, 19.308], [5.118, 5.132, 19.266], [2.926, 4.298, 17.42], [0.766, 2.032, 23.521], [6.944, 9.973, 14.344], [6.016, 5.532, 23.519], [6.287, 10.974, 18.287], [0.499, 2.547, 17.627], [8.896, 5.458, 16.265], [10.059, 3.198, 9.232], [3.268, 0.786, 17.759], [1.072, 8.456, 15.894], [6.561, 4.819, 14.743], [9.938, 3.744, 12.873], [5.034, 1.109, 15.777], [4.53, 10.906, 19.421], [10.154, 3.461, 15.112], [4.699, 4.716, 16.177], [0.639, 4.629, 16.659], [0.449, 7.706, 18.911], [2.815, 2.556, 13.35], [10.498, 1.258, 15.666], [4.962, 10.17, 11.072], [4.935, 2.523, 19.41], [8.094, 7.262, 18.175], [3.236, 4.322, 14.542], [5.78, 6.406, 17.139], [1.386, 6.176, 15.133]]}, "notes_on_the_results": {"known_limit": "Where our DFT code holds a lanthanide's 4f shell in the core, it uses pslibrary's PAW files with an added f projector. That projector was set by agreement with VASP, so a repeat in VASP isn't wholly independent. "}, "run_times": ["melt and quench of 2 cells with the learned potential PET-MAD, 64 runs (164 atoms): 2,231 to 6,120 s each on 4 vCPUs (AMD EPYC, Intel Xeon).", "r²SCAN relaxation in our DFT code, 128 runs (164 atoms): 119 to 1,340 s each on 16 vCPUs (AMD EPYC, Intel Xeon).", "HSE06 single point in our DFT code, 4 runs (164 atoms): 562 to 1,025 s each on 16 vCPUs (AMD EPYC, Intel Xeon)."]}